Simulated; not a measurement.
{"formula": "BaAuSn", "space_group": "Imm2", "property": "plasma frequency and Fermi velocity", "method": {"name": "r²SCAN", "program": "The DFT code and BoltzTraP2 26.3.1", "known_error": "In our tests on 28 metals, its plasma frequencies missed the measured ones by 13% in the median and were mostly too high, most of all in the magnets Fe and FeSn, at 1.7 and 2.6 times the measured."}, "notes": ["BoltzTraP2 interpolated the bands from 530 irreducible k-points. The sums over the Fermi surface are at 300 K, without spin–orbit coupling. The plasma frequency is Drude's, unscreened. All electrons are taken to have one mean free path λ, which isn't calculated. Correlations that make electrons heavier are left out."], "values": {"plasma_frequency_eV": 2.21, "rms_fermi_velocity_1e5_m_per_s": 4.47, "resistivity_times_mean_free_path_1e-16_ohm_m2": 52.9, "lowest_plasma_frequency_eV": 1.82, "highest_plasma_frequency_eV": 2.63, "resistivity_times_mean_free_path_along_best_axis_1e-16_ohm_m2": 39.7, "resistivity_times_mean_free_path_along_worst_axis_1e-16_ohm_m2": 69.8}, "structure": {"cell": {"a": 4.988, "b": 8.27, "c": 8.548}, "sites": [["Ba", "2a", 0, 0, 0], ["Ba", "2b", 0, 0.5, 0.0798], ["Au", "4d", 0, 0.2234, 0.3755], ["Sn", "4d", 0, 0.3107, 0.7092]], "relaxed_in": "r²SCAN", "starting_structure": "a calculated one from the Open Quantum Materials Database"}, "ground_state": {"method": "r²SCAN", "program": "dft", "energy_above_hull_meV_per_atom": 0, "magnetic_order": "none"}, "notes_on_the_results": {"notes": ["The plasma frequency is 2.63 eV along a, 2.09 along c and 1.82 along b, with a root mean square of 2.21. On their own k-mesh, these sums have 0.27 states per eV and atom at the Fermi level.", "The resistivity times λ is 39.7 × 10⁻¹⁶ Ω m² along a, 58.3 along b and 69.8 along c, with a harmonic mean of 52.9."]}, "run_times": {"this_property": ["r²SCAN single point with band energies (6 atoms, 256 k-points, bands at 89 k-points): 31 s on 4 vCPUs (AMD EPYC).", "r²SCAN single point with band energies, 4 runs (6 atoms, 256 k-points): from 13 s (bands at 320 k-points) to 19 s (bands at 530 k-points) on 16 vCPUs (AMD EPYC), summing to 61 s.", "BoltzTraP2, band interpolation and Boltzmann transport, 3 runs (6 atoms, 4 bands): from 5 s (89 irreducible k-points) to 6 s (530 irreducible k-points) on 4 vCPUs (AMD EPYC), summing to 16 s.", "Together these used 19 vCPU-minutes."]}}